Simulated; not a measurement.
{"formula": "TbCuSnS3", "space_group": "P2_1/m", "property": "band gap", "method": {"name": "HSE06, without phonons or spin–orbit coupling, but for the values that name the coupling", "program": "our DFT code", "known_error": "In our tests on 80 compounds of Cu or Ag, HSE06 missed the measured gap by 0.35 eV on average, and was usually too narrow."}, "notes": ["Real 4f levels can lie within the gap, and absorb light below it.", "Coordinates of k are in the reciprocal axes of the conventional cell.", "The remaining notes are on the crystal's structure and ground state.", "Tb is calculated as trivalent, with its 4f electrons held in the core, so their moment and levels are left out. Its PAW file is pslibrary's, regenerated with an added f projector that was set by agreement with VASP.", "The ground state's values with spin–orbit coupling are our DFT code's without it, plus the changes that VASP finds in r²SCAN, since our DFT code can't add it with our PAW files that hold 4f electrons in the core."], "structure": {"cell": {"a": 4.009, "b": 10.299, "c": 6.719, "beta": 106.37}, "sites": [["Tb", "2a", 0, 0, 0], ["Cu", "2e", 0.454, 0.25, 0.9487], ["Sn", "2e", 0.5923, 0.25, 0.5095], ["S", "2e", 0.0678, 0.25, 0.1536], ["S", "4f", 0.3722, 0.0701, 0.7305]], "relaxed_in": "r²SCAN", "starting_structure": "a calculated one from the Alexandria database"}, "values": {"band_gap_eV": 2.01, "gap_type": "indirect", "valence_top_at": "Γ", "conduction_bottom_at": "zone-boundary point k = (0, 0, 0.5)", "least_direct_gap_eV": 2.22, "least_direct_gap_at": "zone-boundary point k = (0, 0, 0.5)", "band_gap_with_spin_orbit_eV": 1.99, "least_direct_gap_with_spin_orbit_eV": 2.2}, "ground_state": {"method": "r²SCAN", "program": "our DFT code", "energy_above_hull_meV_per_atom": 31, "band_gap_eV": 1.48, "band_gap_with_spin_orbit_eV": 1.47, "magnetic_order_without_4f_moments": "none"}, "notes_on_the_results": {"notes": ["The gap with spin–orbit coupling is HSE06's, less the 0.02 eV that the coupling takes from the gap in VASP's r²SCAN on this structure. That is only an estimate. The least direct gap with it is estimated in the same way. The coupling can't be added in our DFT code, since our PAW files with 4f electrons in the core are only scalar-relativistic."]}, "run_times": {"this_property": ["Our DFT code, HSE06 single point with band energies (12 atoms, 56 k-points, bands at 4 k-points): 2.6 min on 16 vCPUs (AMD EPYC)."]}}